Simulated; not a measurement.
{"formula": "NbMnP", "space_group": "Pnma", "property": "orbital make-up of the electronic states", "method": {"name": "r²SCAN, with Löwdin's projections of the states", "program": "our DFT code", "known_error": "In our tests on 61 crystals, our DFT code and VASP agreed within 0.05 eV on a centre and 1 point on a share nine times in ten, but another choice of orbitals often changes a share by 10 to 60% of itself, and typically moves a centre by 0.1 eV, or by 0.3 for an early metal's d and 0.7 for a metal's p."}, "notes": ["Our DFT code projects the states on free atoms' orbitals, made orthogonal by Löwdin's method, and our own script averages over energy, so counts and shares are approximate.", "A shell's centre is the mean energy of the middle 80% of its filled states, over all its element's atoms, and its marks are the means around their 10% and 90% points. Its count includes its share of the bonds, so a formally empty shell has one too.", "Energies are from the Fermi level, and states are counted down to −12 eV, or −17 for Nb 4d and P 3p. A shell may have gaps between its marks, so its centre is a mean and needn't be a level. Weight in a distant band can pull a mark far out, and the centre too.", "Densities of states are of both spins, and are converged to about 5%, except beside narrow peaks and in dips. Those at the Fermi level are averaged over about 0.1 eV, so beside a steep edge they take in its tail.", "The rest of the states lies in shells that aren't named, such as most elements' outer s, or in no orbital, as between the atoms. Most metals' empty p shells aren't projected on, so their neighbours' counts and shares take in part of that weight.", "The remaining notes are on the crystal's structure and ground state.", "r²SCAN can give a metal moments that are too large, or that the real one lacks, and can choose the wrong order."], "values": {"filled_shells": {"Nb 4d": {"electrons_per_atom": 4.5, "centre_eV": -3.2, "lower_mark_eV": -7.7, "upper_mark_eV": -0.7}, "Mn 3d": {"electrons_per_atom": 5.8, "centre_eV": -2.51, "lower_mark_eV": -5.2, "upper_mark_eV": -0.8}, "P 3p": {"electrons_per_atom": 3.7, "centre_eV": -5.45, "lower_mark_eV": -7.1, "upper_mark_eV": -3.0}}, "states_at_the_fermi_level_per_eV_per_atom": 0.51, "mean_states_per_eV_per_atom_in_ranges_from_the_fermi_level": {"−1.5 to 0 eV": 0.62, "−0.3 to 0 eV": 0.5, "0 to 0.3 eV": 0.48, "0 to 1.5 eV": 0.67}, "shares_at_the_fermi_level_percent": {"Nb 4d": 44, "Mn 3d": 44, "P 3p": 6, "the rest": 6}, "states_at_the_fermi_level_per_eV_per_atom_of_its_element": {"Nb 4d": 0.67, "Mn 3d": 0.67, "P 3p": 0.085}}, "structure": {"cell": {"a": 6.22, "b": 3.504, "c": 7.421}, "sites": [["Nb", "4c", 0.0331, 0.25, 0.1669], ["Mn", "4c", 0.1393, 0.25, 0.5612], ["P", "4c", 0.2671, 0.25, 0.8679]], "relaxed_in": "r²SCAN", "starting_structure": "a calculated one from the Materials Project"}, "ground_state": {"method": "r²SCAN", "program": "our DFT code", "energy_above_hull_meV_per_atom": 0, "magnetic_order": "antiferromagnetic"}, "notes_on_the_results": {"notes": ["Within 1.5 eV of the Fermi level the density of states, per eV and atom and averaged over about 0.1 eV, is highest (1.06) at the upper end of that range. Within 1.5 eV of the Fermi level it is lowest (0.39) at −0.35 eV."]}, "run_times": {"this_property": ["Our DFT code, r²SCAN single point with density of states (12 atoms, 300 k-points, 1,881-point k-mesh for the density of states, spin-polarised): 49 s on 16 vCPUs (AMD EPYC)."]}}